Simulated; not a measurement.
{"formula": "Sc5Sn2Sb2", "space_group": "Cmce", "property": "Mössbauer parameters", "of": {"nucleus": "121Sb"}, "method": {"name": "r²SCAN", "program": "dft", "known_error": "In our tests its isomer shifts missed 16 measured ones by 0.5 mm/s on average, and its quadrupole couplings missed 83 measured ones of various elements, three of them Sb's, by 10% in the median."}, "notes": ["The parameters are for atoms at rest. Velocities are for the γ ray of 37.13 keV. The coupling is eQVzz, for the ground level's tabulated quadrupole moment Q of −543 mb (Stone, IAEA, INDC(NDS)-0833, 2021).", "The hyperfine field rests on the calculated magnetic order, leaves out its orbital and dipolar parts, and isn't given as a value. At Sb in Pd₂MnSb it was 15% too large (Phys. Rev. C 13, OSTI 7362589).", "The isomer shift is against InSb, from the density at the nucleus by a straight line that is fitted to the measured shifts of 16 sites. In our tests that line put InSb itself at +0.47 mm/s, and not at zero. How well it ranks similar crystals hasn't been tested.", "Spin–orbit coupling is left out, which can move the gradients at and beside Sn and Sb. In our tests it moved some heavy elements' by next to nothing, and Bi's in Bi₂Se₃ by over half.", "The gradients are those of the magnetic state, whose order, uneven filling of the orbitals or slight distortion can give a site a gradient or an asymmetry that the structure's symmetry forbids."], "caution": "The crystal's structure or ground state is in some doubt; see the notes after the results.", "values": {"sites": {"Sb": {"isomer_shift_mm_per_s": 1.41, "quadrupole_coupling_mm_per_s": 1.94, "Vzz_1e21_V_per_m2": -4.41, "asymmetry": 0.51, "Vzz_axis": "along a (towards a neighbouring Sc)", "contact_hyperfine_field_T": null}}}, "structure": {"cell": {"a": 14.51, "b": 7.705, "c": 7.713}, "sites": [["Sc", "4a", 0, 0, 0], ["Sc", "16g", 0.1352, 0.1632, 0.337], ["Sn", "8f", 0, 0.1394, 0.6384], ["Sb", "8d", 0.2029, 0, 0]], "relaxed_in": "r²SCAN", "starting_structure": "a guess, made by putting other elements into another crystal's structure, and relaxing or resizing it with learned potentials"}, "ground_state": {"method": "r²SCAN", "program": "dft", "energy_above_hull_meV_per_atom": 0, "magnetic_order": "ferromagnetic"}, "notes_on_the_results": {"notes": ["At Sb the calculation gives a contact hyperfine field of −6.6 T, counted as positive along the crystal's net spin moment.", "By Löwdin's projections, Sb's valence shell holds 1.60 s and 4.08 p electrons, of which the p orbital along the axis of Vzz holds 1.37 electrons, and the two across it 1.36 each on average. These counts move charge from anions to cations, so they compare only between sites with like neighbours, and to about 0.03 electron. In our tests an imbalance of under 0.2 electron followed the gradient poorly. In a few test crystals an s electron was worth about −19 mm/s of shift, and a p electron +1.", "The remaining notes are on the crystal's structure and ground state.", "DFT often gives a metal weak moments that the real one lacks, so this one's may not be real."]}, "run_times": {"this_property": ["r²SCAN single point with electric field gradients, 2 runs (18 atoms, spin-polarised): 38 s (200 k-points) and 2.0 min (560 k-points) on 16 vCPUs (AMD EPYC).", "r²SCAN single point (18 atoms, 200 k-points, spin-polarised): 74 s on 16 vCPUs (AMD EPYC).", "Together these used 62 vCPU-minutes."]}}